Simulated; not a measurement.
{"formula": "Mn2TiO6", "space_group": "C2/m", "property": "band gap", "method": {"name": "HSE06, without phonons or spin–orbit coupling", "program": "dft", "known_error": "In our tests on 44 magnetic insulators of 3d metals, HSE06 missed the measured gap, mostly an edge of absorption, by 0.7 eV on average, and was usually too wide."}, "notes": ["Whether the gap is direct is judged in the zone of the magnetic cell, which is twice as large as the crystal's primitive cell and folds its bands.", "Excitations within a partly filled d shell can absorb light far below this gap.", "The remaining notes are on the crystal's structure and ground state.", "r²SCAN+U+rVV10 can choose the wrong magnetic order, or give one to a crystal that really has none."], "caution": "The crystal's structure or ground state is in some doubt; see the notes after the results.", "structure": {"cell": {"a": 12.146, "b": 2.91, "c": 5.54, "beta": 99.06}, "sites": [["Mn", "4i", 0.3321, 0, 0.6638], ["Ti", "2a", 0, 0, 0], ["O", "4i", 0.1629, 0, 0.1111], ["O", "4i", 0.1751, 0, 0.5639], ["O", "4i", 0.4897, 0, 0.7636]], "relaxed_in": "r²SCAN+U+rVV10 (U = 1.7 eV on Mn and 1.4 eV on Ti)", "starting_structure": "a calculated one from the Alexandria database"}, "values": {"band_gap_eV": 3.37, "gap_type": "indirect", "least_direct_gap_eV": 3.73, "sizes_of_the_largest_moments_within_atomic_spheres_μB": {"Mn": 2.69}}, "ground_state": {"method": "r²SCAN+U+rVV10", "program": "dft", "energy_above_hull_meV_per_atom": 128, "band_gap_eV": 2.27, "magnetic_order": "antiferromagnetic"}, "notes_on_the_results": {"notes": ["The remaining notes are on the crystal's structure and ground state.", "Another structure of this formula, one from OQMD in space group P-31m, lies 103 meV per atom below the crystal."]}, "run_times": {"this_property": ["HSE06 single point with band energies (18 atoms, 40 k-points, bands at 9 k-points, spin-polarised): 40 s on 16 vCPUs (Intel Xeon)."]}}